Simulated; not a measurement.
{"formula": "TiCuGa", "space_group": "Cmcm", "property": "optical response and colour of a metal", "method": {"name": "r²SCAN", "program": "dft", "known_error": "In our tests on 21 metals, its reflectance near 633 nm missed the measured one by 4 percentage points in the median, but by 19 to 28 in copper, TiN and AuAl₂, and in an earlier test by 38 in VN."}, "notes": ["The spectrum is that of independent particles, without local fields or spin–orbit coupling. The free electrons' damping isn't calculated, but taken as 0.1 eV. The transitions between bands are smeared by 0.1 eV, and their lifetimes, which would smooth peaks and dips, are left out.", "A reflectance is a flat surface's at normal incidence, and the colour is that of its mirror reflection in daylight. They and ε are means over polarisations. The film is free-standing and has that mean ε, and the sunlight is AM1.5G. The sphere is far smaller than the wavelength, and a value for a range is a mean over photon energy.", "r²SCAN puts the filled d bands of Cu too high, so any transitions from them begin too low, in a true metal by some tenths of an eV.", "The lowest plasmon is taken as the first energy at which ε₁ rises through zero with an ε₂ under 2, or under 5 if that zero is sharp. The strongest peak of energy loss can lie far higher. Over 8 eV ε₁ often grazes zero, so the plasmon can be many eV wide, and another zero could have counted. Its energy hasn't been tested against measurement."], "caution": "The crystal's structure or ground state is in some doubt; see the notes after the results.", "structure": {"cell": {"a": 3.923, "b": 10.912, "c": 3.945}, "sites": [["Ti", "4c", 0, 0.0908, 0.25], ["Cu", "4c", 0, 0.7511, 0.25], ["Ga", "4c", 0, 0.4027, 0.25]], "relaxed_in": "r²SCAN", "starting_structure": "a calculated one from the Alexandria database"}, "values": {"unscreened_plasma_energy_of_free_electrons_eV": 3.62, "least_unscreened_plasma_energy_over_polarisations_eV": 2.18, "polarisation_of_plasmon_and_onset": "along c", "lowest_plasmon_eV": 15.72, "interband_onset_eV": null, "reflectance_percent": {"450 nm": 53, "550 nm": 54, "633 nm": 55, "650 nm": 54}, "permittivity_at_633_nm": {"ε1": 5.5, "ε2": 26}, "interband_ε2": {"0.5 eV": 33, "0.75 eV": 35, "1 eV": 28, "1.25 eV": 26, "1.5 eV": 24, "2 eV": 25, "3 eV": 16, "5 eV": 13}, "colour_CIELAB": {"L*": 79, "a*": 0, "b*": 1, "C*": 1}, "sunlight_absorbed_by_an_opaque_piece_percent": 45, "daylight_through_a_10_nm_film_percent": 19, "width_of_hyperbolic_range_eV": 0.0, "absorption_of_a_small_sphere_in_water_um2_per_um3": {"400 to 700 nm": 13, "700 to 1350 nm": 4.7}, "mean_interband_ε2_from_800_to_2500_nm": 30}, "ground_state": {"method": "r²SCAN", "program": "dft", "energy_above_hull_meV_per_atom": 45, "magnetic_order": "none"}, "notes_on_the_results": {"notes": ["The free electrons' plasma energy is 3.62 eV (3.7 along a, 2.2 along b and 4.6 along c). The plasmon is given for light polarised along c, where the crystal conducts best. That polarisation's ε₁ first rises through zero at 1.15 eV, but with an ε₂ of 22 that is too damped to count as a plasmon. The lowest zero that is sharp, or has little loss, is the plasmon at 15.72 eV.", "Up to 8 eV, the mean ε₂ of the transitions between bands has local peaks of 39 at 0.6 eV and 14 at 5.2 eV. For light polarised along c, the ε₂ of the transitions between bands is already over 1 at 0.3 eV, the lowest energy that is looked at, so no onset is given. A clear window, in which it stays under 1 just above the plasmon, is looked for only where the plasmon lies under 5 eV.", "At 633 nm, depending on the polarisation, it reflects 55% along a, 57% along b and 52% along c, a contrast of 6 points by the unrounded values.", "The absorption of a small sphere of it in water has no strong, clear peak between 0.5 and 5 eV, but rises to 37 μm² per μm³ by 5 eV. The sphere's plasmon needs ε₁ near −3.5 and a small ε₂.", "From 3.14 eV to 4.20 eV, ε₁ is negative for one polarisation and positive for another, and that is the widest of several such stretches. But to count as hyperbolic it has to be larger in size than ε₂ in both, and no such range is 0.05 eV wide. Within that stretch it comes nearest at 3.85 eV, where ε is 2.4 + 9.7i along a, −2.6 + 9.8i along b and 3.0 + 11i along c.", "The remaining notes are on the crystal's structure and ground state.", "The crystal lies 45 meV per atom above another structure of this formula, one built by analogy with a form of HfCuGa, in space group P6_3/mmc."]}, "run_times": {"this_property": ["r²SCAN single point with independent-particle optics (6 atoms, 672 k-points, 336-point k-mesh for the optics, 83 bands, k·p interpolation between the k-points): 56 s on 4 vCPUs (Intel Xeon)."]}}